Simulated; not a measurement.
{"formula": "CeRh2Sn2", "space_group": "P4/nmm", "property": "a calculation that gave no result", "of": {"calculation": "magnetocrystalline anisotropy", "settings": {"functional": "r2SCAN", "self-consistent": false}}, "method": {"name": "magnetocrystalline anisotropy, for the crystal as relaxed in r²SCAN", "program": "dft"}, "notes": ["The remaining notes are on the crystal's structure and ground state.", "r²SCAN leaves the 4f electron of trivalent Ce at the Fermi level, which can make an insulator a metal. A partly filled 4f shell has several states in r²SCAN, and a calculation can end in one that is up to 0.1 eV per atom above the lowest.", "r²SCAN can give a metal moments that are too large, or that the real one lacks, and can choose the wrong order."], "caution": "The crystal's structure or ground state is in some doubt; see the notes after the results.", "structure": {"origin_choice": 2, "cell": {"a": 4.493, "c": 10.657}, "sites": [["Ce", "2c", 0.25, 0.25, 0.2499], ["Rh", "2a", 0.75, 0.25, 0], ["Rh", "2c", 0.25, 0.25, 0.6314], ["Sn", "2b", 0.75, 0.25, 0.5], ["Sn", "2c", 0.25, 0.25, 0.8721]], "relaxed_in": "r²SCAN", "starting_structure": "a calculated one from the Materials Project"}, "ground_state": {"method": "r²SCAN", "program": "dft", "energy_above_hull_meV_per_atom": 0, "magnetic_order": "antiferromagnetic", "kind_of_order_is_decided_in_this_method": false}, "notes_on_the_results": {"notes": ["The anisotropy is not settled, since the spins' response to spin–orbit coupling could not be solved.", "The remaining notes are on the crystal's structure and ground state.", "The magnetic order is undecided, since the lowest states are too close to rank with confidence."]}, "run_times": {"this_calculation": ["r²SCAN single point with force-theorem magnetic anisotropy, stopped by an error (20 atoms, 108 k-points, spin-polarised): 3.2 min on 16 vCPUs (AMD EPYC)."]}}